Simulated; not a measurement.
{"formula": "C6H6CdINO3", "space_group": "P-1", "property": "Seebeck coefficient against doping and temperature", "of": {"carriers": "holes"}, "method": {"name": "Boltzmann equation at a constant relaxation time, on HSE06's bands with spin–orbit coupling, as our own script fitted them to its levels and r²SCAN's", "program": "The DFT code and BoltzTraP2 26.3.1", "known_error": "In our only tests with gaps over 1 eV in r²SCAN, on three oxides and TiCoSb, whose gaps reach 2.2 eV, it fell short of all 14 measured coefficients, typically by a third. Our checks add no k-points between the lines that a note describes, so a value can occasionally be off by several times what they show, above all where many bands cross near an edge, as in a supercell."}, "notes": ["Each mass is that of one parabolic band with as many holes and the same conductivity or Seebeck coefficient.", "The values without an axis are for grains of all orientations side by side. In so low a symmetry the axes are the conductivity's principal ones, which are found anew at each doping and temperature.", "While one sign of carrier conducts, the coefficient depends on how the relaxation time changes with energy, and not on its length. The second set of values has scattering in proportion to the density of states, which in doped crystals missed measurements by more, nearly always falling short, and sometimes had the wrong sign.", "The highest power factor is sought among the dopings of 10¹⁷ to 10²¹ per cm³ that give the coefficient the carriers' own sign, and leave the Fermi level within 0.5 eV of the gap.", "Doping only moves the Fermi level in the static crystal's bands, which is crude at 10²¹ per cm³. Phonon drag and polarons are left out, and whether the crystal can be so doped or so heated isn't calculated.", "The remaining notes are on the crystal's structure and ground state.", "The gap in r²SCAN+rVV10 is typically 20 to 30% too narrow, by our tests.", "With spin–orbit coupling a gap in r²SCAN+rVV10 is usually too narrow, so it needn't be nearer the real one than the gap without."], "caution": "Some of these results are doubtful; see the notes after them.", "values": {"net_doping_per_cm3": [1e+18, 1e+19, 1e+20, 1e+21], "seebeck_coefficient_microvolt_per_K": {"300 K": [722, 524, 324, 110], "600 K": [739, 540, 341, 130], "900 K": [758, 559, 360, 156]}, "seebeck_coefficient_with_scattering_by_density_of_states_microvolt_per_K": {"300 K": [707, 508, 310, 108], "600 K": [749, 550, 352, 150], "900 K": [775, 577, 378, 178]}, "seebeck_coefficient_by_axis_microvolt_per_K": {"best conducting": {"300 K": [725, 526, 327, 113], "600 K": [736, 538, 338, 126], "900 K": [750, 551, 352, 144]}, "second": {"300 K": [719, 521, 321, 106], "600 K": [742, 544, 344, 137], "900 K": [769, 570, 372, 172]}, "third": {"300 K": [714, 516, 316, 104], "600 K": [746, 548, 348, 144], "900 K": [777, 578, 380, 180]}}, "conductivity_over_relaxation_time_1e18_per_ohm_m_s": {"300 K": [0.0014, 0.014, 0.13, 1.1], "600 K": [0.00075, 0.0075, 0.074, 0.61], "900 K": [0.00053, 0.0053, 0.052, 0.44]}, "conductivity_over_relaxation_time_by_axis_1e18_per_ohm_m_s": {"best conducting": {"300 K": [0.0026, 0.026, 0.25, 2.1], "600 K": [0.0014, 0.014, 0.14, 1.2], "900 K": [0.00099, 0.0099, 0.097, 0.81]}, "second": {"300 K": [0.0011, 0.011, 0.11, 0.86], "600 K": [0.0006, 0.006, 0.059, 0.49], "900 K": [0.00044, 0.0044, 0.043, 0.38]}, "third": {"300 K": [0.0004, 0.004, 0.039, 0.3], "600 K": [0.00022, 0.0022, 0.021, 0.18], "900 K": [0.00016, 0.0016, 0.016, 0.14]}}, "fermi_level_below_the_valence_band_top_eV": {"300 K": [-0.18, -0.12, -0.06, 0.01], "600 K": [-0.4, -0.28, -0.16, -0.03], "900 K": [-0.62, -0.44, -0.26, -0.06]}, "conductivity_mass_in_electron_masses": {"300 K": [21, 21, 21, 26], "600 K": [38, 38, 38, 47], "900 K": [53, 53, 54, 64]}, "seebeck_mass_in_electron_masses": {"300 K": [5.9, 5.9, 5.7, 4.0], "600 K": [3.3, 3.3, 3.3, 2.5], "900 K": [2.6, 2.6, 2.5, 2.1]}, "highest_power_factor_over_relaxation_time_1e10_W_per_m_K2_s": {"300 K": 2.0, "600 K": 1.3, "900 K": 1.2}, "doping_at_that_power_factor_per_cm3": {"300 K": 4e+20, "600 K": 5e+20, "900 K": 6e+20}, "seebeck_coefficient_at_that_power_factor_microvolt_per_K": {"300 K": 204, "600 K": 204, "900 K": 201}, "gap_of_these_bands_eV": 4.12}, "structure": {"cell": {"a": 7.363, "b": 7.991, "c": 8.86, "alpha": 104.05, "beta": 93.16, "gamma": 114.25}, "sites": [["N", "2i", 0.2124, 0.3476, 0.1998], ["H", "2i", 0.1553, 0.2045, 0.3699], ["H", "2i", 0.2699, 0.4706, 0.0179], ["H", "2i", 0.2897, 0.9255, 0.9436], ["H", "2i", 0.3254, 0.2036, 0.8434], ["H", "2i", 0.3631, 0.1194, 0.5264], ["H", "2i", 0.3854, 0.322, 0.6205], ["Cd", "2i", 0.2009, 0.614, 0.361], ["C", "2i", 0.1949, 0.2001, 0.2532], ["C", "2i", 0.2116, 0.8888, 0.2318], ["C", "2i", 0.2234, 0.0462, 0.1651], ["C", "2i", 0.2583, 0.3476, 0.0554], ["C", "2i", 0.2687, 0.0454, 0.0145], ["C", "2i", 0.2873, 0.1987, 0.9592], ["O", "2i", 0.1959, 0.735, 0.1412], ["O", "2i", 0.2191, 0.9169, 0.3809], ["O", "2i", 0.4451, 0.2332, 0.6173], ["I", "2i", 0.245, 0.5766, 0.6741]], "relaxed_in": "r²SCAN+rVV10", "starting_structure": "a measured one from the Crystallography Open Database"}, "ground_state": {"method": "r²SCAN+rVV10", "program": "dft", "energy_above_hull_meV_per_atom": 163, "magnetic_order": "none"}, "notes_on_the_results": {"notes": ["The holes are so heavy that they may hop rather than move in bands, which the calculation assumes.", "The bands are r²SCAN's, corrected by a fit to HSE06's own levels at 36 k-points. Near the edges the fit misses a point that is left out of it by about 3 meV, on average.", "The bands have a gap of 4.12 eV, against a gap of 3.33 eV in r²SCAN with spin–orbit coupling.", "Within 0.3 eV of their top, the valence bands have maxima at the zone-boundary point k = (0, 0.5, −0.5) (one valley) and at the zone-boundary point k = (0, 0.5, −0.5) (one valley, 0.17 eV lower). Here k is in the reciprocal axes of the conventional cell. Valleys with a barrier of under 15 meV between them count as one. Where two bands cross, the interpolation can make the crossing look like a valley.", "The sums count the calculated bands' states within 1.2 eV of the band edges, with BoltzTraP2's limit on the Fermi function's argument (fd._FD_XMAX) set to 60. For the second set, our script finds the mean squared velocity at each energy in bins of 0.005 meV, on up to eight randomly shifted k-meshes.", "BoltzTraP2 interpolated the bands from 388 k-points that symmetry leaves distinct, and misses further points near the edges by about 1 meV. The crystal's lattice planes lie up to 8.5 Å apart, so each k-point near a band edge was put on a line of 16 across the zone, at right angles to those planes. As a check, the sums were repeated with lines of half as many, and with a Fourier series that is smoother from one line to the next, each time with other random shifts. That changes the given tables of Seebeck coefficients and conductivities by 1% or less, with a coefficient's size taken as at least 86 μV/K and at most 500."]}, "run_times": {"this_property": ["r²SCAN single point, 2 runs (36 atoms): 9 s (3×3×3 k-mesh) and 12 s (96 k-points) on 16 vCPUs (AMD EPYC).", "r²SCAN single point with band energies, 2 runs (36 atoms, 3×3×3 k-mesh): 14 s (bands at 51 k-points) and 23 s (bands at 106 k-points) on 16 vCPUs (AMD EPYC).", "r²SCAN+SOC single point with band energies, 4 runs (36 atoms, 3×3×3 k-mesh): from 24 s (bands at 6 k-points) to 69 s (bands at 50 k-points) on 16 vCPUs (Intel Xeon), summing to 3.2 min.", "Gaussian-process model of a hybrid's correction to the bands, 3 runs: 1 to 2 s each on 4 vCPUs, summing to 5 s.", "HSE06+SOC single point with band energies, 3 runs (36 atoms, 8 k-points, light settings): from 92 s (bands at 12 k-points) to 2.3 min (bands at 9 k-points) on 32 vCPUs (Intel Xeon), summing to 5.8 min.", "r²SCAN+SOC single point with band energies, 4 runs (36 atoms, 3×3×3 k-mesh, bands at 86 k-points): 1.9 to 3.5 min each on 16 vCPUs (Intel Xeon), summing to 12 min.", "BoltzTraP2, band interpolation and Boltzmann transport, 3 runs (36 atoms, 12 bands): from 11 s (196 irreducible k-points) to 15 s (388 irreducible k-points) on 4 vCPUs (AMD EPYC), summing to 40 s.", "BoltzTraP2, band interpolation and search for valleys (36 atoms, 12 bands, 50 irreducible k-points): 2 s on 4 vCPUs (AMD EPYC).", "Together these used 7.4 vCPU-hours."]}}